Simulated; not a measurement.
{"formula": "MgSiP2", "space_group": "Pna2_1", "property": "point defect", "of": {"defect": "interstitial H"}, "method": {"name": "HSE06 supercell at one k-point, with the atoms held where r²SCAN left them after a search in PBEsol, and corrected for its size", "program": "VASP 6.6.1, with our DFT code for the band gap and the permittivities, and pydefect 0.10.1 for the correction", "known_error": "Hydrogen's levels were 0.09 eV from measured ones on average in eight semiconductors."}, "notes": ["Charges from +1 to −1 were calculated, in a supercell of 64 atoms whose images lie 12.2 Å apart. There, at one mean-value k-point, away from Γ, VASP relaxed twelve defect structures with PBEsol, and then, with r²SCAN, the best at each charge that the defect held. A relaxation stops, often at its first step in the second functional, once it is predicted to gain under 4 meV more in the first or 8 meV in the second, and that gain is counted. One that runs out of steps may have up to 50 meV left. The size correction (after Kumagai and Oba) uses a static permittivity of 9.7 to 10.4 by axis.", "Only its likeliest places were calculated, so a lower one may have been missed. Only the nearest neighbours are listed, so longer bonds may be left out.", "The remaining notes are on the crystal's structure and ground state.", "The gap in r²SCAN is typically 20 to 30% too narrow, by our tests."], "caution": "Some of these results are doubtful; see the notes after them.", "structure": {"cell": {"a": 6.574, "b": 8.04, "c": 6.349}, "sites": [["Mg", "4a", 0.0881, 0.1205, 0], ["Si", "4a", 0.0694, 0.626, 0.0038], ["P", "4a", 0.0524, 0.6072, 0.3593], ["P", "4a", 0.1029, 0.1458, 0.3997]], "relaxed_in": "r²SCAN", "starting_structure": "a calculated one from the Alexandria database"}, "values": {"host_band_gap_eV": 2.54, "stable_charges": [1, -1], "transition_levels": [{"charges": "+1/-1", "above_valence_band_eV": 1.61, "below_conduction_band_eV": 0.94}]}, "ground_state": {"method": "r²SCAN", "program": "our DFT code", "energy_above_hull_meV_per_atom": 0, "magnetic_order": "none"}, "notes_on_the_results": {"notes": ["VASP then ran HSE06 on three of the defect's structures and on the perfect cell, with the atoms held. Those are the states that were stable in r²SCAN or might become so, and the hybrid hasn't tested any other charge. The valence-band top is the perfect cell's highest level, moved by r²SCAN's step from its k-point to the true top, and the gap of 2.5 eV is HSE06's by our DFT code.", "As the Fermi level rises through the gap, the defect's charge goes from +1 to −1. (+1/−1) lies 1.61 eV above the valence-band top and 0.94 eV below the conduction-band bottom. It takes more than one electron at once (negative U), and there the charge 0 lies 0.85 eV higher by a hydrogen-like estimate.", "Counting from the valence-band top, the study from r²SCAN's energies, in the same gap, has (+1/−1) at 1.59 eV.", "At a charge of +1, it has 1 P at 1.40 Å, and one Mg atom has moved 0.9 Å away from it. At a charge of −1, it has 1 Si at 1.57 Å and 1 Mg at 2.03 Å.", "HSE06 often makes so wide a gap too narrow, by a few tenths of an eV or, in the widest, by over 2 eV, so levels may lie further from one edge or both than is given, and one just inside the true gap may be missed.", "Another form of this crystal is 2 meV per atom lower, so this one may be unstable to a distortion that this supercell can't hold."]}, "run_times": {"this_property": ["Our DFT code, r²SCAN single point (16 atoms, 36 k-points): 12 s on 4 vCPUs (AMD EPYC).", "Our DFT code, HSE06 single point with band energies (16 atoms, 36 k-points, bands at 6 k-points): 2.0 min on 16 vCPUs (AMD EPYC).", "Our DFT code, r²SCAN single point with band energies (16 atoms, 64 k-points, bands at 4 k-points): 15 s on 4 vCPUs (AMD EPYC).", "Our DFT code, r²SCAN DFPT Γ-point phonons, permittivity and Born charges with their ground state (16 atoms, 48 k-points, 180-point k-mesh for the density and further k-points of its own for the field's response): 90 s on 16 vCPUs (AMD EPYC).", "pydefect, finite-size charge corrections, 14 runs: 2 to 3 s each on 4 vCPUs, summing to 30 s.", "Its runs, timed or not, include those on the perfect crystal, and the semilocal search for the defect's structures."]}}